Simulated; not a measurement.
{"formula": "Pd8Pt2Sn", "space_group": "C2/m", "property": "band gap", "method": {"name": "HSE06, without phonons or spin–orbit coupling", "program": "dft", "known_error": "In our tests HSE06 closed several narrow gaps, of up to 0.3 eV, and an optical one of 0.75 eV. A zero can also be false where the real crystal has a lower symmetry."}, "structure": {"cell": {"a": 14.227, "b": 3.96, "c": 6.182, "beta": 104.65}, "sites": [["Pd", "4i", 0.091, 0, 0.4523], ["Pd", "4i", 0.1827, 0, 0.9077], ["Pd", "4i", 0.3637, 0, 0.8195], ["Pd", "4i", 0.4539, 0, 0.2734], ["Pt", "4i", 0.2738, 0, 0.3673], ["Sn", "2a", 0, 0, 0]], "relaxed_in": "r²SCAN", "starting_structure": "a calculated one from the Alexandria database"}, "values": {"band_gap_eV": 0.0, "band_gap_with_spin_orbit_eV": null}, "ground_state": {"method": "r²SCAN", "program": "dft", "energy_above_hull_meV_per_atom": 2, "band_gap_eV": 0.0, "band_gap_with_spin_orbit_eV": 0.0, "magnetic_order": "none"}, "notes_on_the_results": {"notes": ["HSE06 with spin–orbit coupling wasn't run, since so plain a metal would have no gap with it either."]}, "run_times": {"this_property": ["HSE06 single point with band energies (11 atoms, 135 k-points, bands at 16 k-points): 57 s on 16 vCPUs (AMD EPYC)."]}}